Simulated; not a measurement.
{"formula": "NbOF3", "space_group": "Aem2", "property": "orbital make-up of the electronic states", "method": {"name": "r²SCAN+rVV10, with Löwdin's projections of the states", "program": "our DFT code", "known_error": "In our tests on 61 crystals, our DFT code and VASP agreed within 0.05 eV on a centre and 1 point on a share nine times in ten, but another choice of orbitals often changes a share by 10 to 60% of itself, and typically moves a centre by 0.1 eV, or by 0.3 for an early metal's d and 0.7 for a metal's p."}, "notes": ["Our DFT code projects the states on free atoms' orbitals, made orthogonal by Löwdin's method, and our own script averages over energy, so counts and shares are approximate.", "A shell's centre is the mean energy of the middle 80% of its filled states, over all its element's atoms, and its marks are the means around their 10% and 90% points. Its count includes its share of the bonds, so a formally empty shell has one too.", "What a shell has below the lowest energy that is counted, as in the 2s bands of N, O and F, is left out, so its count can be short.", "Energies are from the valence-band top, and states are counted down to −12 eV. A shell may have gaps between its marks, so its centre is a mean and needn't be a level. Weight in a distant band can pull a mark far out, and the centre too.", "The shares of the highest filled and the lowest empty state are means over any states that are degenerate with them. Those within 0.3 eV can differ, since a flatter band nearby can outweigh that state.", "The rest of the states lies in shells that aren't named, such as most elements' outer s, or in no orbital, as between the atoms. Most metals' empty p shells aren't projected on, so their neighbours' counts and shares take in part of that weight.", "The remaining notes are on the crystal's structure and ground state.", "In a wide-gap oxide of Ti, V, Nb, Ta, Mo or W, the gap in r²SCAN+rVV10 is typically 0 to 15% below the measured edge of absorption, by our tests."], "values": {"filled_shells": {"Nb 4d": {"electrons_per_atom": 2.3, "centre_eV": -3.47, "lower_mark_eV": -5.1, "upper_mark_eV": -1.7}, "O 2p": {"electrons_per_atom": 4.7, "centre_eV": -1.78, "lower_mark_eV": -4.1, "upper_mark_eV": -0.3}, "F 2p": {"electrons_per_atom": 5.5, "centre_eV": -2.34, "lower_mark_eV": -4.3, "upper_mark_eV": -1.0}}, "shares_within_0.3_eV_of_the_valence_band_top_percent": {"O 2p": 80, "F 2p": 17, "Nb 4d": 3, "the rest": 1}, "shares_within_0.3_eV_of_the_conduction_band_bottom_percent": {"Nb 4d": 90, "O 2p": 4, "F 2p": 3, "the rest": 2}, "shares_of_the_highest_filled_state_percent": {"O 2p": 89, "F 2p": 8, "Nb 4d": 2, "the rest": 1}, "shares_of_the_lowest_empty_state_percent": {"Nb 4d": 93, "O 2p": 3, "F 2p": 2, "the rest": 1}}, "structure": {"cell": {"a": 5.626, "b": 8.094, "c": 5.595}, "sites": [["Nb", "4c", 0.224, 0.25, 0], ["O", "4c", 0.001, 0.25, 0.2351], ["F", "4c", 0.497, 0.25, 0.7219], ["F", "8d", 0.264, 0.0215, 0.965]], "relaxed_in": "r²SCAN+rVV10", "starting_structure": "a calculated one from the Alexandria database"}, "ground_state": {"method": "r²SCAN+rVV10", "program": "our DFT code", "energy_above_hull_meV_per_atom": 9, "magnetic_order": "none"}, "notes_on_the_results": {"notes": ["The remaining notes are on the crystal's structure and ground state.", "The crystal lies 9 meV per atom above another structure of this formula, one from our own calculations in space group Cmcm."]}, "run_times": {"this_property": ["Our DFT code, r²SCAN+rVV10 single point with density of states (10 atoms, 180 k-points, 1,440-point k-mesh for the density of states): 20 s on 16 vCPUs (AMD EPYC)."]}}